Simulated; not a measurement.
{"formula": "BaCeI4", "space_group": "C2/c", "property": "altermagnetism and spin splitting", "method": {"name": "r²SCAN+U (U = 1 eV on Ce)", "program": "dft", "known_error": "Its classing of a given order agreed with a second analysis for all 137 antiferromagnets in our tests, so it is as sure as the calculated order and structure."}, "notes": ["These values belong to the calculated collinear order, which may well not be the real one, and another order would have others.", "In the calculated order, spins are opposed in half of the Ce–Ce pairs at 3.77 Å. The real crystal's pattern can be another.", "The values leave out spin–orbit coupling.", "The remaining notes are on the crystal's structure and ground state.", "r²SCAN+U can choose the wrong magnetic order, or give one to a crystal that really has none."], "caution": "The crystal's structure or ground state is in some doubt; see the notes after the results.", "structure": {"cell": {"a": 10.498, "b": 15.265, "c": 7.547, "beta": 122.84}, "sites": [["Ba", "4e", 0, 0.1353, 0.25], ["Ce", "4e", 0, 0.5002, 0.25], ["I", "8f", 0.1164, 0.3256, 0.5849], ["I", "8f", 0.2022, 0.0622, 0.7758]], "relaxed_in": "r²SCAN+U (U = 1 eV on Ce)", "starting_structure": "a measured one from the Crystallography Open Database"}, "values": {"is_altermagnet": false, "largest_spin_moment_within_a_sphere_μB": 1.4}, "ground_state": {"method": "r²SCAN+U", "program": "dft", "energy_above_hull_meV_per_atom": 0, "magnetic_order": "antiferromagnetic", "kind_of_order_is_decided_in_this_method": false}, "notes_on_the_results": {"notes": ["It isn't an altermagnet, since a translation takes one spin's atoms to the other's, which makes the two spins' bands the same at every k-point. None of the orders that were searched is one.", "The remaining notes are on the crystal's structure and ground state.", "Its volume ends 6% larger than in the measured structure from which it began, which is beyond the usual error.", "The magnetic order is undecided, since the lowest states are too close to rank with confidence.", "An order of the f orbitals shifts atoms by up to 0.01 Å, which is averaged out in the structure that is given.", "The crystal comes out as a metal with its U, which suits insulators: a U favours moments, and an order of charges or orbitals that would open a gap can be missed."]}}